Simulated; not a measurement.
{"formula": "Ca2Mg3Cu2Ga", "space_group": "Cm", "property": "electric field gradients and quadrupole couplings", "method": {"name": "r²SCAN", "program": "dft", "known_error": "In our tests on 74 crystals, 83 quadrupole couplings of various elements lay typically 10% from the measured ones, and within 25% four times in five, though small ones can be far off."}, "notes": ["The gradients are for atoms at rest. Vzz is the tensor's principal value of largest size. A coupling is the size of eQVzz/h, for the isotope's tabulated quadrupole moment Q (Stone, IAEA, INDC(NDS)-0833, 2021). A site's number counts its element's sites in the structure's order."], "caution": "Some of these results are doubtful; see the notes after them.", "values": {"sites": {"Ca1": {"Vzz_1e21_V_per_m2": 1.9, "asymmetry": 0.76, "isotope": "43Ca", "quadrupole_coupling_size_MHz": 1.87, "highest_NQR_line_MHz": 0.377}, "Ca2": {"Vzz_1e21_V_per_m2": -1.46, "asymmetry": 0.86, "isotope": "43Ca", "quadrupole_coupling_size_MHz": 1.44, "highest_NQR_line_MHz": 0.284}, "Mg1": {"Vzz_1e21_V_per_m2": 1.3, "asymmetry": 0.6, "isotope": "25Mg", "quadrupole_coupling_size_MHz": 6.27, "highest_NQR_line_MHz": 1.77}, "Mg2": {"Vzz_1e21_V_per_m2": 1.28, "asymmetry": 0.9, "isotope": "25Mg", "quadrupole_coupling_size_MHz": 6.18, "highest_NQR_line_MHz": 1.66}, "Mg3": {"Vzz_1e21_V_per_m2": 0.95, "asymmetry": 0.04, "isotope": "25Mg", "quadrupole_coupling_size_MHz": 4.58, "highest_NQR_line_MHz": 1.37}, "Cu1": {"Vzz_1e21_V_per_m2": 5.82, "asymmetry": 0.59, "Vzz_axis": "towards a neighbouring Ca", "isotope": "63Cu", "quadrupole_coupling_size_MHz": 31.0, "highest_NQR_line_MHz": 16.3}, "Cu2": {"Vzz_1e21_V_per_m2": 4.84, "asymmetry": 0.25, "Vzz_axis": "at 78° to its shortest bond (to Ga)", "isotope": "63Cu", "quadrupole_coupling_size_MHz": 25.8, "highest_NQR_line_MHz": 13.0}, "Ga": {"Vzz_1e21_V_per_m2": 5.1, "asymmetry": 0.61, "isotope": "69Ga", "quadrupole_coupling_size_MHz": 21.1, "highest_NQR_line_MHz": 11.2}}}, "structure": {"cell": {"a": 14.249, "b": 4.47, "c": 5.558, "beta": 99.08}, "sites": [["Ca", "2a", 0, 0, 0], ["Ca", "2a", 0.1739, 0, 0.6004], ["Mg", "2a", 0.2913, 0, 0.145], ["Mg", "2a", 0.5014, 0, 0.4633], ["Mg", "2a", 0.8531, 0, 0.4761], ["Cu", "2a", 0.3684, 0, 0.7505], ["Cu", "2a", 0.7946, 0, 0.9013], ["Ga", "2a", 0.6607, 0, 0.1383]], "relaxed_in": "r²SCAN", "starting_structure": "a calculated one from the Open Quantum Materials Database"}, "ground_state": {"method": "r²SCAN", "program": "dft", "energy_above_hull_meV_per_atom": 85, "magnetic_order": "none"}, "notes_on_the_results": {"notes": ["By Löwdin's projections, Cu1's d orbitals hold 9.82 electrons, and dxy + dx²−y² − (dxz + dyz)/2 − dz² is 0.00, with z along the axis of Vzz; Cu2's d orbitals hold 9.80 electrons, and dxy + dx²−y² − (dxz + dyz)/2 − dz² is −0.02, with z along the axis of Vzz. These counts move charge from anions to cations, so they compare only between sites with like neighbours, and to about 0.03 electron. A positive imbalance makes Vzz more positive, but uneven p orbitals, which aren't counted, often outweigh it.", "At Ca1, Ca2, Mg1, Mg2, Mg3 and Ga, a coarser mesh of k-points may change the gradient by up to a quarter, or by 0.04 × 10²¹ V/m² where it is small.", "Where the asymmetry is near 1, Vzz's sign and axis say little."]}, "run_times": {"this_property": ["r²SCAN single point with electric field gradients, 2 runs (8 atoms): 46 s (1,152 k-points) and 89 s (2,560 k-points) on 16 vCPUs (Intel Xeon).", "r²SCAN single point (8 atoms, 540 k-points): 31 s on 16 vCPUs (Intel Xeon).", "Together these used 44 vCPU-minutes."]}}